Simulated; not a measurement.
{"formula": "LaH2", "space_group": "Fm-3m", "property": "the formation energy and the cohesive energy", "method": {"name": "the RPA on formation and cohesion, starting from the crystal as relaxed in r²SCAN", "program": "VASP 6.6.1", "as_run": ["VASP calculated the energy by the RPA, with exact exchange, on r²SCAN's orbitals, for the structure that r²SCAN relaxed, and moved no atom."], "by_quantity": ["formation energy: RPA"], "in_general": "Exact exchange plus correlation in the random-phase approximation (RPA), on r²SCAN's orbitals, for the relaxed crystal, its elements and most free atoms, without vibrations. It takes metals and magnets. In our tests it missed 41 measured formation enthalpies by 0.05 eV per atom on average, and r²SCAN by 0.07. Twelve light insulators' cohesive energies were 0.1 to 0.4 eV per atom below the measurements in Goldzak et al. (2022). VASP gives the exchange and correlation energies. In a second check, our DFT code repeats them for the crystal and most elements, but no free atom. Our own scripts combine and extrapolate runs with several cutoffs, k-meshes, boxes and frozen cores.", "caveats": ["The error is judged from the changes with the k-mesh and from tests against a second program. It leaves out the RPA's own error.", "The RPA's orbitals, r²SCAN's and not PBEsol's, were chosen here partly because they matched measured energies and volumes slightly better, in tests that may have included this crystal."]}, "notes": ["VASP calculated the energy by the RPA, with exact exchange, on r²SCAN's orbitals, for the structure that r²SCAN relaxed, and moved no atom.", "The error is judged from the changes with the k-mesh and from tests against a second program. It leaves out the RPA's own error. Between two forms of one formula the elements cancel, which usually leaves an error of 0.01 to 0.025 eV per atom. The calculations went as far as 216 k-points for LaH₂."], "values": {"formation_energy_by_the_RPA_in_eV_per_atom": -0.66, "cohesive_energy_by_the_RPA_in_eV_per_atom": null}, "structure": {"cell": {"a": 5.666}, "sites": [["La", "4a", 0, 0, 0], ["H", "8c", 0.25, 0.25, 0.25]], "relaxed_in": "r²SCAN", "starting_structure": "a measured one from the Crystallography Open Database"}, "notes_on_the_results": {"notes": ["Formation energy by the RPA: −0.66 ± 0.03 eV per atom, from double hcp La (space group P6_3/mmc) and H₂ molecules, whose energies were found beforehand. Solid La is as r²SCAN+rVV10 relaxed it.", "r²SCAN itself gives a formation energy of −0.737 eV per atom.", "There is no cohesive energy by the RPA, since this set-up has no energy for a free atom of La. r²SCAN itself gives a cohesive energy of 3.60 eV per atom."], "on_the_method": {"uncertainty_of_the_calculation": {"formation energy": "0.03 eV per atom"}}}, "run_times": {"this_calculation": ["Choice of k-meshes: 1 s on 4 vCPUs (AMD EPYC).", "VASP, r²SCAN ground state (3 atoms, 18×18×18 k-mesh): 46 s on 16 vCPUs (Intel Xeon).", "VASP, RPA@r²SCAN total energy with its ground state (3 atoms, 3×3×3 k-mesh, 400 eV cutoff, all bands, 267 eV response cutoff): 77 s on 16 vCPUs (AMD EPYC).", "VASP, RPA@r²SCAN total energy at reduced cutoffs with its ground state, 3 runs (3 atoms, 320 eV cutoff, bands to 220 eV, 150 eV response cutoff): from 32 s (3×3×3 k-mesh) to 3.0 min (6×6×6 k-mesh) on 16 vCPUs, summing to 4.5 min.", "Together these used 1.7 vCPU-hours."]}}